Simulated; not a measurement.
{"material": "amorphous Ge₀.₈Si₀.₂O₁.₂₂N₀.₅₂ on monolayer MoS₂", "family": "amorphous insulators on monolayer channels", "design": {"channel": "MoS2", "host": "Ge", "guest": "Si", "share": 0.2, "nitrogen": 0.3}, "what": "one cell of amorphous Ge₀.₈Si₀.₂O₁.₂₂N₀.₅₂", "formula": "Ge36N24O54Si9", "method": "Quenched from the melt with the learned potential PET-MAD, which also gave the vibrations, and relaxed with its cell in r²SCAN (our DFT code). The gap with vibrations is from one snapshot, so its difference from the gap at rest is noisy. A gap is at Γ. It passes over one filled level for every 20 anions, and up to as many empty ones that are spread over fewer than ten atoms. The optical permittivity is from r²SCAN in VASP.", "check_against_measurements": {"summary": "This method failed its check, against 20 barriers for holes by photoemission on MoS₂ and WS₂ of one or more layers. A change of insulator was 1.31 eV off (root mean square), where 0.5 was allowed and predicting no change gives 1.28. The values were 1.0 eV off, and the worst, one each of TiO₂ and ZnO, 2.5 eV. Three changes of channel on silica were 0.95 eV off, against 0.57. Six conduction edges by internal photoemission were from 0.4 eV too low to 1.4 eV too high. These figures are from before hydrogen was tethered to the anions in the melt. The channel's gap, which the barrier for electrons subtracts, is unchecked, as are the density, the permittivity and the bonds.", "properties": {}}, "caveats": ["By our own rule, a cell is partly crystallised if its cations' strongest Bragg peak is over half a perfect crystal's. Glassy ones have 0.15 to 0.4 of it, and some lie between.", "The hybrid's gaps of these glasses can miss those of real films by about 2 eV either way. Silica's is 9.9 eV against a measured 8.9 (Afanas'ev and Stesmans, 2000)."], "quench_ps": 14.4, "partly_crystallised": false, "density_g_cm3": 3.618, "optical_permittivity_zz": 2.918, "gap_ev": {"r2scan": 2.688, "hse06": 3.67, "dielectric_dependent_pbe0": 5.262, "dielectric_dependent_pbe0_with_vibrations": 5.161}, "cations": {"Ge": {"anions_around": 4.056, "median_bond_angstrom": 1.79}, "Si": {"anions_around": 4.0, "median_bond_angstrom": 1.623}}, "largest_force_left_ev_angstrom": 0.026, "structure_from_learned_potential": {"lattice_angstrom": [[12.346, 0.0, 0.0], [0.0, 12.346, 0.0], [0.0, 0.0, 12.346]], "sites_fractional": [["O", 0.9006, 0.7978, 0.932], ["O", 0.5442, 0.6309, 0.6109], ["O", 0.8325, 0.9255, 0.3858], ["N", 0.6929, 0.3862, 0.1366], ["Ge", 0.6443, 0.2668, 0.0609], ["O", 0.8996, 0.334, 0.9276], ["O", 0.5414, 0.3193, 0.9766], ["Ge", 0.4068, 0.1412, 0.6183], ["Ge", 0.9809, 0.2227, 0.2634], ["O", 0.8251, 0.1731, 0.7942], ["O", 0.7487, 0.0344, 0.6397], ["O", 0.0433, 0.9405, 0.8001], ["Si", 0.7402, 0.6298, 0.2309], ["Ge", 0.559, 0.0316, 0.1969], ["O", 0.4685, 0.9372, 0.1517], ["Ge", 0.2143, 0.1916, 0.1494], ["O", 0.7905, 0.6446, 0.1085], ["O", 0.8115, 0.5302, 0.2788], ["O", 0.4013, 0.1943, 0.4852], ["Ge", 0.8213, 0.6795, 0.9733], ["N", 0.6106, 0.58, 0.258], ["O", 0.9314, 0.8522, 0.6305], ["O", 0.1555, 0.2124, 0.4987], ["Ge", 0.2483, 0.9587, 0.5332], ["O", 0.2284, 0.5813, 0.5419], ["O", 0.5411, 0.1095, 0.6484], ["Ge", 0.6799, 0.8353, 0.8315], ["O", 0.3577, 0.4767, 0.9961], ["N", 0.4272, 0.4496, 0.5698], ["N", 0.2273, 0.4172, 0.7181], ["O", 0.1027, 0.449, 0.9422], ["Ge", 0.3352, 0.5114, 0.4748], ["Ge", 0.4638, 0.6077, 0.2632], ["O", 0.0666, 0.713, 0.1662], ["O", 0.4987, 0.0929, 0.3253], ["O", 0.3889, 0.8406, 0.3319], ["Ge", 0.8306, 0.4144, 0.1983], ["Ge", 0.1677, 0.5022, 0.827], ["O", 0.2804, 0.0117, 0.4045], ["N", 0.8858, 0.4143, 0.7082], ["Ge", 0.3221, 0.427, 0.1253], ["O", 0.0929, 0.9645, 0.1812], ["Si", 0.3347, 0.6007, 0.9599], ["O", 0.9549, 0.009, 0.9976], ["N", 0.4379, 0.468, 0.2099], ["O", 0.2847, 0.8208, 0.5298], ["Ge", 0.3586, 0.1224, 0.3722], ["O", 0.6317, 0.9676, 0.8155], ["Ge", 0.8195, 0.2605, 0.4197], ["O", 0.3709, 0.2428, 0.7063], ["Ge", 0.9931, 0.0509, 0.1275], ["O", 0.7462, 0.2064, 0.9857], ["Ge", 0.2006, 0.9554, 0.0867], ["Ge", 0.9237, 0.5444, 0.7542], ["O", 0.698, 0.3366, 0.8223], ["O", 0.6557, 0.4496, 0.6109], ["N", 0.8573, 0.2994, 0.2794], ["N", 0.901, 0.5708, 0.9064], ["N", 0.3828, 0.6242, 0.3891], ["Ge", 0.074, 0.4563, 0.2228], ["Ge", 0.5847, 0.4372, 0.2248], ["O", 0.245, 0.6411, 0.0454], ["N", 0.0709, 0.563, 0.7326], ["O", 0.2848, 0.2962, 0.088], ["N", 0.7207, 0.1477, 0.3845], ["Ge", 0.1443, 0.3424, 0.4333], ["Si", 0.0648, 0.6931, 0.2979], ["O", 0.5815, 0.3404, 0.3379], ["N", 0.7258, 0.7934, 0.6967], ["N", 0.2765, 0.8452, 0.1417], ["Si", 0.8397, 0.7611, 0.6245], ["O", 0.8754, 0.6462, 0.669], ["O", 0.7881, 0.2392, 0.5902], ["Ge", 0.6076, 0.2064, 0.3096], ["Ge", 0.3692, 0.3858, 0.6961], ["Ge", 0.7869, 0.3923, 0.6112], ["N", 0.6898, 0.7526, 0.9502], ["O", 0.9641, 0.7571, 0.3523], ["O", 0.273, 0.3986, 0.4128], ["N", 0.0828, 0.3316, 0.303], ["O", 0.758, 0.7428, 0.2944], ["O", 0.9529, 0.1802, 0.423], ["N", 0.1377, 0.8588, 0.9862], ["Ge", 0.0456, 0.1263, 0.5262], ["Ge", 0.5878, 0.7551, 0.6566], ["O", 0.2723, 0.5982, 0.8453], ["Ge", 0.7882, 0.0339, 0.3053], ["Si", 0.8417, 0.7942, 0.3815], ["O", 0.2058, 0.487, 0.1801], ["N", 0.6437, 0.5359, 0.9183], ["O", 0.4408, 0.6765, 0.959], ["Si", 0.7961, 0.2696, 0.8787], ["O", 0.2602, 0.0811, 0.0678], ["N", 0.8976, 0.0882, 0.2281], ["N", 0.4906, 0.4455, 0.7627], ["O", 0.4502, 0.718, 0.175], ["N", 0.0658, 0.1836, 0.1441], ["O", 0.6787, 0.9693, 0.2351], ["O", 0.0694, 0.4185, 0.5276], ["N", 0.1063, 0.9895, 0.5537], ["Ge", 0.009, 0.9629, 0.666], ["Ge", 0.1751, 0.7527, 0.0849], ["Ge", 0.3042, 0.7513, 0.4066], ["Ge", 0.0063, 0.8929, 0.9296], ["N", 0.5899, 0.1724, 0.1629], ["O", 0.1763, 0.74, 0.3479], ["O", 0.8081, 0.3923, 0.4687], ["O", 0.8039, 0.7484, 0.4988], ["N", 0.9541, 0.0991, 0.6385], ["N", 0.9591, 0.4428, 0.1242], ["O", 0.5476, 0.7584, 0.7977], ["Ge", 0.1416, 0.4975, 0.6203], ["Ge", 0.9619, 0.4526, 0.9764], ["O", 0.3277, 0.0246, 0.6317], ["O", 0.051, 0.5636, 0.3149], ["Ge", 0.5857, 0.4123, 0.8728], ["Si", 0.3974, 0.8351, 0.2008], ["Ge", 0.617, 0.9946, 0.6732], ["Ge", 0.5743, 0.6569, 0.9152], ["Si", 0.539, 0.498, 0.6385], ["Si", 0.8251, 0.1387, 0.6687], ["O", 0.2887, 0.1908, 0.274], ["O", 0.5489, 0.8841, 0.6047]]}, "structure_after_r2scan": {"lattice_angstrom": [[12.076, -0.276, 0.111], [-0.276, 12.369, 0.099], [0.111, 0.099, 12.508]], "sites_fractional": [["O", 0.9068, 0.7959, 0.9241], ["O", 0.5451, 0.6288, 0.6131], ["O", 0.8348, 0.9238, 0.3925], ["N", 0.6935, 0.3884, 0.133], ["Ge", 0.6418, 0.2674, 0.0597], ["O", 0.8994, 0.3367, 0.9253], ["O", 0.5326, 0.3163, 0.9827], ["Ge", 0.4055, 0.1374, 0.6162], ["Ge", 0.9791, 0.2231, 0.2605], ["O", 0.8193, 0.1794, 0.7911], ["O", 0.7468, 0.0359, 0.6408], ["O", 0.0404, 0.964, 0.8083], ["Si", 0.7476, 0.6313, 0.2312], ["Ge", 0.5605, 0.0293, 0.1984], ["O", 0.4765, 0.9323, 0.1419], ["Ge", 0.2195, 0.1929, 0.1547], ["O", 0.7955, 0.6536, 0.1088], ["O", 0.8168, 0.5306, 0.2743], ["O", 0.4091, 0.1903, 0.4838], ["Ge", 0.8214, 0.6796, 0.971], ["N", 0.6148, 0.5786, 0.2581], ["O", 0.9435, 0.8446, 0.6509], ["O", 0.1612, 0.212, 0.4884], ["Ge", 0.2435, 0.954, 0.5272], ["O", 0.2269, 0.5768, 0.5409], ["O", 0.5382, 0.1091, 0.6585], ["Ge", 0.6794, 0.8347, 0.8299], ["O", 0.3585, 0.4883, 0.0003], ["N", 0.4264, 0.4477, 0.5704], ["N", 0.2194, 0.4109, 0.7154], ["O", 0.1054, 0.4509, 0.9382], ["Ge", 0.3383, 0.513, 0.4771], ["Ge", 0.4674, 0.6066, 0.2658], ["O", 0.0622, 0.7111, 0.1644], ["O", 0.4963, 0.0885, 0.3233], ["O", 0.3953, 0.8439, 0.3249], ["Ge", 0.8309, 0.4137, 0.1985], ["Ge", 0.1696, 0.5014, 0.8198], ["O", 0.2735, 0.01, 0.3988], ["N", 0.8849, 0.4133, 0.7077], ["Ge", 0.3232, 0.433, 0.1266], ["O", 0.0954, 0.9621, 0.1878], ["Si", 0.3288, 0.606, 0.9545], ["O", 0.948, 0.0034, 0.0116], ["N", 0.438, 0.4675, 0.2129], ["O", 0.2794, 0.8177, 0.5221], ["Ge", 0.358, 0.1235, 0.3724], ["O", 0.6283, 0.9643, 0.817], ["Ge", 0.8203, 0.2603, 0.423], ["O", 0.3575, 0.2354, 0.699], ["Ge", 0.9945, 0.0465, 0.1364], ["O", 0.7394, 0.2063, 0.9811], ["Ge", 0.2058, 0.9567, 0.0927], ["Ge", 0.9206, 0.5432, 0.7576], ["O", 0.6931, 0.3421, 0.8265], ["O", 0.6588, 0.4526, 0.6092], ["N", 0.854, 0.2979, 0.2797], ["N", 0.9, 0.5699, 0.9078], ["N", 0.3903, 0.6277, 0.3925], ["Ge", 0.0758, 0.4603, 0.2213], ["Ge", 0.5852, 0.4365, 0.2235], ["O", 0.2196, 0.6446, 0.0161], ["N", 0.0713, 0.562, 0.7288], ["O", 0.2844, 0.3028, 0.0889], ["N", 0.718, 0.1448, 0.3906], ["Ge", 0.1451, 0.3425, 0.4271], ["Si", 0.0661, 0.6923, 0.2945], ["O", 0.5826, 0.3362, 0.3334], ["N", 0.7252, 0.8007, 0.6945], ["N", 0.2791, 0.841, 0.1353], ["Si", 0.8421, 0.76, 0.6317], ["O", 0.8621, 0.6431, 0.68], ["O", 0.7891, 0.2407, 0.5882], ["Ge", 0.6117, 0.2036, 0.3085], ["Ge", 0.3629, 0.3785, 0.6931], ["Ge", 0.7895, 0.394, 0.6077], ["N", 0.6905, 0.7512, 0.9468], ["O", 0.9725, 0.7599, 0.3547], ["O", 0.2768, 0.4038, 0.4075], ["N", 0.0857, 0.3336, 0.2974], ["O", 0.7656, 0.74, 0.3002], ["O", 0.953, 0.1835, 0.4243], ["N", 0.1383, 0.8693, 0.9889], ["Ge", 0.0457, 0.1268, 0.5241], ["Ge", 0.5848, 0.7547, 0.6584], ["O", 0.287, 0.59, 0.8339], ["Ge", 0.7856, 0.0316, 0.3162], ["Si", 0.8483, 0.7936, 0.387], ["O", 0.2098, 0.501, 0.1772], ["N", 0.6321, 0.5361, 0.9212], ["O", 0.435, 0.6887, 0.9635], ["Si", 0.7921, 0.2736, 0.8753], ["O", 0.2723, 0.0835, 0.0805], ["N", 0.898, 0.087, 0.2352], ["N", 0.4876, 0.436, 0.7604], ["O", 0.4465, 0.7124, 0.1752], ["N", 0.0694, 0.1812, 0.1467], ["O", 0.6748, 0.9658, 0.247], ["O", 0.0658, 0.408, 0.5247], ["N", 0.1034, 0.9921, 0.5559], ["Ge", 0.0085, 0.9695, 0.6734], ["Ge", 0.1705, 0.7545, 0.0773], ["Ge", 0.3094, 0.7512, 0.4025], ["Ge", 0.007, 0.9016, 0.933], ["N", 0.5976, 0.1695, 0.1648], ["O", 0.1852, 0.7356, 0.3359], ["O", 0.8118, 0.3938, 0.4665], ["O", 0.8154, 0.7473, 0.5058], ["N", 0.9548, 0.1032, 0.6397], ["N", 0.9624, 0.4422, 0.1223], ["O", 0.5441, 0.7541, 0.7977], ["Ge", 0.1349, 0.4892, 0.6182], ["Ge", 0.9633, 0.4547, 0.9769], ["O", 0.3286, 0.0148, 0.624], ["O", 0.0486, 0.5626, 0.3141], ["Ge", 0.5764, 0.4104, 0.8758], ["Si", 0.4002, 0.8311, 0.1957], ["Ge", 0.6114, 0.9934, 0.6771], ["Ge", 0.5679, 0.6572, 0.9172], ["Si", 0.5398, 0.4953, 0.6398], ["Si", 0.8242, 0.1427, 0.6688], ["O", 0.2947, 0.199, 0.2768], ["O", 0.5428, 0.8821, 0.6092]]}, "run_times": ["r²SCAN and HSE06 on the channel in our DFT code, 2 runs (3 to 12 atoms): 8 to 30 s each on 16 vCPUs (AMD EPYC, Intel Xeon).", "melt, quench and vibrations of the glass with PET-MAD, 6 runs (123 atoms): 2,775 to 3,257 s each on 4 vCPUs (AMD EPYC).", "r²SCAN relaxation of the glass in our DFT code, 6 runs (123 atoms): 227 to 392 s each on 16 vCPUs (AMD EPYC).", "levels of the glass in our DFT code, once with HSE06 and twice with dielectric-dependent PBE0, 6 runs (123 atoms): 501 to 865 s each on 16 vCPUs (AMD EPYC).", "melt and quench of the film with PET-MAD, 16 runs (143 atoms): 846 to 2,994 s each on 4 vCPUs (AMD EPYC, Intel Xeon).", "relaxation of the sheet on the film with PET-MAD and D3, 16 runs (179 atoms): 497 to 1,065 s each on 4 vCPUs (AMD EPYC).", "r²SCAN+rVV10 relaxation of the stack in our DFT code, 16 runs (179 atoms): 98 to 431 s each on 16 vCPUs (AMD EPYC, Intel Xeon)."]}